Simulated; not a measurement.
{"formula": "Y2PtAu3Ga4", "space_group": "P-4m2", "property": "relaxed structure and formation energy", "method": {"name": "r²SCAN", "program": "our DFT code", "known_error": "On alloys and other crystals with few anions or none in our tests, it missed measured formation enthalpies by 0.05 eV per atom and volumes by 1.5% on average. Its competing phases and elements may have used any of our builds. Put on one zero, their energies agreed within 0.13 meV per atom in nine of ten, but about one magnetic run in fifty ended in another state."}, "notes": ["A learned potential took the relaxation's first steps, and DFT finished it. No distortion of lower symmetry was looked for, except any that an order of spins or orbitals brings, so the crystal may be unstable against one.", "The values with spin–orbit coupling rest on a further run, with no atom moved. All the others leave it out. In our tests on six compounds, our DFT code and VASP differed by 0.01 eV per atom on average in the coupling's effect on the formation energy.", "The hull is built from a list of measured and predicted phases of these elements, in the same method. Most of those were relaxed by a learned potential and then loosely by DFT, which in a few left the potential's cell as it was.", "In our tests the cohesive energies of 22 transition metals missed by 0.4 eV per atom on average, and a compound carries its elements' errors in proportion.", "The states at the Fermi level are averaged over about 0.1 eV.", "A label such as Au1 counts that element's sites, in the structure's order.", "The formation energy is relative to hcp Y (ferromagnetic in r²SCAN, unlike the real metal; the moments lower that metal by about 40 meV per Y atom), fcc Pt, fcc Au and α-Ga.", "Our list of phases has no other structure of this formula, so none was compared."], "values": {"formation_energy_eV_per_atom": -0.742, "energy_above_hull_meV_per_atom": 33, "cohesive_energy_eV_per_atom": 4.3, "band_gap_eV": 0.0, "states_at_fermi_level_per_eV_per_atom": 0.46, "unenhanced_sommerfeld_coefficient_mJ_per_K2_per_mol_of_atoms": 1.08, "density_g_per_cm3": 10.71, "volume_Å3_per_atom": 19.26, "magnetic_order": "none", "formation_energy_with_spin_orbit_eV_per_atom": -0.761, "band_gap_with_spin_orbit_eV": 0.0, "states_at_fermi_level_with_spin_orbit_per_eV_per_atom": 0.45, "dimensions_of_bonding": 3, "is_polar": false, "nearest_neighbours_Å": {"Au–Ga": 2.47, "Pt–Ga": 2.53, "Y–Ga": 3.25}, "neighbours": {"Y": "8 Ga (4 at 3.25 and 4 at 3.45 Å), 6 Au (4 at 3.25 and 2 at 3.36 Å) and 2 Pt at 3.36 Å", "Pt": "4 Ga at 2.53 Å, 4 Au at 3.01 Å and 4 Y at 3.36 Å [distorted cuboctahedron]", "Au1": "4 Ga at 2.53 Å, 4 Pt at 3.01 Å and 4 Y at 3.36 Å [distorted cuboctahedron]", "Au2": "5 Ga (1 at 2.47 and 4 at 2.59 Å) and 4 Y at 3.25 Å", "Ga1 and Ga2": "4 Au at 2.59 Å, 4 Ga at 3.01 Å and 4 Y at 3.45 Å [distorted cuboctahedron]", "Ga3": "3 Au (1 at 2.47 and 2 at 2.53 Å), 2 Pt at 2.53 Å and 4 Y at 3.25 Å"}, "lowest_mixture_of_other_formulas": [{"formula": "YAu2Ga2", "space_group": "P4/nmm", "share_of_atoms": 0.5, "formation_energy_eV_per_atom": -0.667, "structure_is_from": "OQMD"}, {"formula": "YPt2Ga4", "space_group": "Pnma", "share_of_atoms": 0.35, "formation_energy_eV_per_atom": -0.869, "structure_is_from": "Alexandria"}, {"formula": "YAu2", "space_group": "I4/mmm", "share_of_atoms": 0.15, "formation_energy_eV_per_atom": -0.919, "structure_is_from": "the Materials Project"}], "energy_above_that_mixture_meV_per_atom": 33}, "structure": {"cell": {"a": 4.253, "c": 10.646}, "sites": [["Y", "2g", 0, 0.5, 0.2445], ["Pt", "1a", 0, 0, 0], ["Au", "1b", 0.5, 0.5, 0], ["Au", "2g", 0, 0.5, 0.6386], ["Ga", "1c", 0.5, 0.5, 0.5], ["Ga", "1d", 0, 0, 0.5], ["Ga", "2g", 0, 0.5, 0.8704]], "relaxed_in": "r²SCAN", "before_relaxation": {"source": "a calculated one from the Alexandria database", "space_group": "P-4m2", "cell": {"a": 4.313, "c": 10.675}, "sites": [["Y", "2g", 0, 0.5, 0.2436], ["Pt", "1a", 0, 0, 0], ["Au", "1b", 0.5, 0.5, 0], ["Au", "2g", 0, 0.5, 0.6392], ["Ga", "1c", 0.5, 0.5, 0.5], ["Ga", "1d", 0, 0, 0.5], ["Ga", "2g", 0, 0.5, 0.8716]]}}, "notes_on_the_results": {"notes": ["No lower state came from starting with parallel spins."]}, "run_times": {"relaxation_and_ground_state": ["The learned potential PET-MAD, first guess at the structure, which DFT may not use (10 atoms): 11 s on 4 vCPUs (AMD EPYC).", "Our DFT code, r²SCAN single point, 5 runs (10 atoms): from 10 s (196 k-points, light settings) to 18 s (196 k-points, spin-polarised, light settings) on 4 vCPUs (AMD EPYC), summing to 77 s.", "Our DFT code, r²SCAN relaxation (10 atoms, 196 k-points, 6 steps): 21 s on 4 vCPUs (AMD EPYC).", "Our DFT code, r²SCAN relaxation (10 atoms, 432 k-points, 5 steps): 17 s on 16 vCPUs (AMD EPYC).", "Our DFT code, r²SCAN single point with band energies (10 atoms, 256 k-points, bands at 115 k-points): 14 s on 16 vCPUs (AMD EPYC).", "Our DFT code, r²SCAN single point with density of states (10 atoms, 147 k-points, 1,176-point k-mesh for the density of states): 14 s on 16 vCPUs (AMD EPYC).", "Our DFT code, r²SCAN+SOC single point with density of states (10 atoms, 147 k-points, 1,176-point k-mesh for the density of states): 40 s on 16 vCPUs (AMD EPYC).", "Together these used 30 vCPU-minutes."]}}